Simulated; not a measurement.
{"film": "amorphous Ga–Zn oxide (Ga:Zn = 1:1)", "defect": "an oxygen vacancy", "method": "Plane-wave PAW DFT in VASP 6.6.1, with the potentials In_d, Ga_d_GW, Zn, O and H, at 450 eV, in a periodic amorphous cell of about 72 metal atoms, made self-consistent at the one k-point (¼, ¼, ¼). Each run begins with a rough one in PBEsol, which in a charged cell gives a BRMIX warning, as it starts from neutral atoms. Every run is a single point at a structure that r²SCAN relaxed in our DFT code, in a cell that a learned potential had quenched. A defect's structure is a minimum from a search about one site. It needn't be the lowest there, nor its charge the stable one. The cell has one defect for about 100 O, and a uniform background cancels any charge. Its O are matched to the perfect film's by the least movement, which also names any vacant site, and a distance from the defect is from the nearest of that site and its H. r²SCAN and LAK are meta-GGAs, and HSE06 is a screened hybrid. A quadrupole coupling, as NMR sees it, is C_Q = eQV_zz/h, where V_zz is the largest principal value in size of the electric field gradient at the nucleus, with the atoms at rest and no spin. η is that tensor's asymmetry, from 0 to 1, and near 1 the sign of C_Q means little. Q is 2.85783 for ²H, −25.58 for ¹⁷O, 772 for ¹¹⁵In, 107 for ⁷¹Ga and 122 for ⁶⁷Zn, in mb (Pyykkö, Mol. Phys. 116, 1328, 2018), the last good to 8%. The cores are frozen, so their polarisation is left out. The atoms described are any H, any hydroxyl's O, the nearest metal to any H on metal and, where electrons are trapped, the nearby metal or pair of metals whose spheres gain most s electrons in r²SCAN. Beside an H, those must also match the metals that hold the electrons in our DFT code. If that leaves no O or no metal, the most changed one is added, which is that within 4 Å whose 1s level the defect moves most, up or down. In, Ga and Zn count as bonded to O within 2.65, 2.35 and 2.5 Å, and to H within 2.45, 2.2 and 2.25, and H to O within 1.3.", "film's_making": "The film is modelled by 8 cubic, periodic and stoichiometric cells of 162 atoms, with no surface and no hydrogen of their own. A learned potential cooled each from a melt, at 10 K/ps from 1,900 to 700 K, at no pressure. r²SCAN relaxed the cells to zero pressure, though a cube keeps a shear stress of about 1 GPa, and aged them: it put a vacancy (neutral, and +2) or a proton at each O, or a hydride beside each metal atom, relaxed, undid that and relaxed again, and kept any form that was over 0.04 eV lower with no O–O or metal–metal bond. A wider search can still find lower ones. A sputtered or ALD film isn't made so, and its structure may differ.", "known_errors": "Against PySCF's r²SCAN with all electrons in 11 small molecules, the gradients at In, Ga and Zn were on average 10 to 12% too small with the usual potentials, and 2 to 4% with semicore ones, which free the next s and p shells. With either they were about 4% too small at O, and 3% too large at H. In four cells of amorphous InGaZnO₄, semicore potentials raised In's by 10%, Ga's by 9% and Zn's by 4%. No value here is corrected for that. In five defects' cells with the usual potentials, a cutoff of 600 eV or four k-points moved an element's in r²SCAN by under 1% on average. No larger cell was tried, and no second code has repeated a film.", "lab_check": "Against seven measured couplings of Zn, Ga and O in crystalline oxides and hydroxides, r²SCAN's median miss was 20%, which misses our bar of 15%, LAK's 20% and HSE06's 18%. r²SCAN's were 20 to 26% too small at three Ga, 43% at the one Zn, and up to 17% too large at three O. With semicore potentials, which we tried afterwards, its median miss was 18%. We found none at In or H, or in a film.", "series": "Quadrupole couplings: oxygen vacancies in amorphous Ga–Zn oxide (Ga:Zn = 1:1)", "cell": {"name": "cell 8, site 138", "atoms_with_no_defect": "Ga36 Zn36 O90", "side_Å": 12.65, "film's_density_g/cm³": 5.17}, "charge": "+2", "metals_about_the_vacant_site_in_the_perfect_film": "Zn4", "atoms_within_4_Å_of_the_defect_or_described_below,_by_their_numbers_in_this_cell,_xyz_in_Å": "the vacant site: 0.00 0.00 0.00; O 120: -1.19 -0.64 -0.66; Zn 68: -0.95 -0.97 1.24; O 157: 0.65 1.70 -0.73; Zn 54: -0.45 1.93 0.79; Zn 69: 2.22 0.65 -0.78; Zn 45: -0.07 -1.33 -2.17; O 82: 0.71 -2.33 1.24; O 118: 2.07 -1.23 -1.44; Ga 24: -0.21 1.81 -2.34; Ga 0: -2.69 0.06 -1.44; O 126: -0.18 -0.21 3.04; O 105: 0.99 2.30 1.94; Ga 13: 1.82 -2.73 -0.27; O 130: 0.47 0.43 -3.31; O 133: -2.21 2.19 1.31; O 81: -2.05 1.69 -2.15; O 121: 0.35 -3.12 -1.54; Zn 52: 1.42 -1.42 2.93; O 103: -2.52 -1.83 1.94; O 139: 3.86 0.88 0.15; Zn 58: 1.14 1.34 3.57", "about_this_form": ["The perfect film here is a lower form of the cell, to which the search for this defect led."], "nuclei": [{"nucleus": "¹⁷O of atom 120", "is": "the most changed O within 4 Å", "neighbours_(and_how_many_O_each_metal_has)": "Ga at 1.83 Å (4 O), Zn at 1.94 Å (4 O), Zn at 2.01 Å (5 O)", "from_the_defect_Å": 1.5, "in_the_perfect_film": "Ga at 1.83 Å (4 O), Zn at 1.97 Å (4 O), Zn at 2.03 Å (5 O)", "moved_from_there_Å": 1.47, "in_the_perfect_film_in_r²SCAN": {"C_Q_MHz": 4.17, "η": 0.69}, "C_Q_MHz": {"r²SCAN": 5.31, "LAK": 5.02, "HSE06": 5.48}, "η": {"r²SCAN": 0.56, "LAK": 0.56, "HSE06": 0.55}}, {"nucleus": "⁶⁷Zn of atom 54", "is": "the most changed metal within 4 Å", "neighbours": "O at 1.86, 1.88 and 1.89 Å; nearest metal Zn at 2.98 Å", "from_the_defect_Å": 2.13, "in_the_perfect_film": "O at 1.90, 1.92, 2.01 and 2.06 Å; nearest metal Zn at 2.84 Å", "moved_from_there_Å": 0.17, "in_the_perfect_film_in_r²SCAN": {"C_Q_MHz": 27.3, "η": 0.54}, "C_Q_MHz": {"r²SCAN": 55.2, "LAK": 55.9, "HSE06": 56.0}, "η": {"r²SCAN": 0.33, "LAK": 0.32, "HSE06": 0.37}}], "other_atoms_within_4_Å": {"columns": "the atom (and its neighbours), its distance from the defect in Å, C_Q in MHz in the perfect film in r²SCAN, the same here in r²SCAN, LAK and HSE06, and η here in r²SCAN", "rows": ["Zn 68 (4 O) 1.84 -34.7 23.8 24.3 24.5 0.57", "O 157 (GaZn2, was Ga2Zn2) 1.96 -1.82 4.50 4.26 4.63 0.30", "Zn 69 (3 O, was 4 O) 2.44 33.8 44.6 45.5 45.1 0.47", "Zn 45 (5 O, was 4 O) 2.55 16.2 17.5 17.9 17.8 0.91", "O 82 (Ga2Zn2) 2.73 4.09 3.08 2.93 3.22 0.27", "O 118 (Ga2Zn2, was Ga2Zn) 2.81 5.38 4.24 4.08 4.33 0.43", "Ga 24 (4 O) 2.96 23.0 17.7 17.7 18.3 0.28", "Ga 0 (4 O) 3.05 11.6 -10.8 -10.8 -11.3 0.30", "O 126 (GaZn3) 3.06 -3.26 -3.78 -3.66 -3.89 0.41", "O 105 (GaZn2) 3.17 4.22 4.75 4.37 4.98 0.48", "Ga 13 (5 O) 3.29 9.2 6.3 6.2 6.5 0.83", "O 130 (Ga2Zn) 3.37 5.41 -4.81 -4.45 -5.03 0.81", "O 133 (GaZn2) 3.38 5.66 5.43 5.07 5.60 0.14", "O 81 (Ga2Zn) 3.41 5.31 5.27 4.83 5.51 0.52", "O 121 (Ga2Zn) 3.50 4.57 4.53 4.24 4.69 0.70", "Zn 52 (4 O) 3.55 19.3 21.7 22.1 22.0 0.81", "O 103 (GaZn2) 3.67 3.93 3.69 3.46 3.78 0.30", "O 139 (Zn4) 3.96 3.28 3.14 2.94 3.22 0.54", "Zn 58 (4 O) 3.98 17.2 20.8 21.0 21.0 0.08"]}, "run_times": ["r²SCAN ground state, with core levels and field gradients, in VASP, 2 runs (161 to 162 atoms): 584 to 627 s each on 16 vCPUs (AMD EPYC, Intel Xeon).", "LAK ground state, with core levels and field gradients, in VASP (161 atoms): 548 s on 16 vCPUs (Intel Xeon).", "HSE06 ground state, with core levels and field gradients, in VASP (161 atoms): 3,982 s on 16 vCPUs (Intel Xeon)."]}